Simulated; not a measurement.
{"formula": "CsNbOBr4", "space_group": "C2", "property": "band gap", "method": {"name": "HSE06, without phonons or spin–orbit coupling, but for the values that name the coupling", "program": "dft", "known_error": "In our tests on 25 oxides of early transition metals to which it gave 2 to 4 eV, HSE06 missed the measured gap, mostly an edge of absorption, by 0.4 eV on average, and was usually too wide."}, "notes": ["The change that spin–orbit coupling makes to the gap is from HSE06 made self-consistent with it.", "Coordinates of k are in the reciprocal axes of the conventional cell."], "caution": "The crystal's structure or ground state is in some doubt; see the notes after the results.", "values": {"band_gap_eV": 2.86, "gap_type": "indirect, but nearly direct", "valence_top_at": "zone-boundary point k = (1, 0, −0.5)", "conduction_bottom_at": "zone-boundary point k = (1, 0, 0)", "least_direct_gap_eV": 2.88, "least_direct_gap_at": "Γ", "band_gap_with_spin_orbit_eV": 2.73, "valence_top_with_spin_orbit_at": "near k = (0.12, 0, −0.04)", "conduction_bottom_with_spin_orbit_at": "near k = (0.33, 0, 0.08)", "least_direct_gap_with_spin_orbit_eV": 2.75}, "structure": {"cell": {"a": 12.97, "b": 4.059, "c": 8.337, "beta": 110.05}, "sites": [["Cs", "2a", 0, 0, 0], ["Nb", "2b", 0, 0.571, 0.5], ["O", "2b", 0, 1.0024, 0.5], ["Br", "4c", 0.1421, 0.4937, 0.3566], ["Br", "4c", 0.1534, 0.4975, 0.7914]], "relaxed_in": "r²SCAN+rVV10", "starting_structure": "a calculated one, made by putting other elements into a structure from the Materials Project or the Crystallography Open Database and relaxing it with the learned potential PET-OMat"}, "ground_state": {"method": "r²SCAN+rVV10", "program": "dft", "energy_above_hull_meV_per_atom": 14, "band_gap_eV": 2.14, "magnetic_order": "none"}, "notes_on_the_results": {"notes": ["The remaining notes are on the crystal's structure and ground state.", "The crystal's strongest bonds, judged by their lengths, formed layers before its relaxation, and now form a three-dimensional network."]}, "run_times": {"this_property": ["HSE06 single point with band energies, 2 runs (7 atoms, bands at 5 k-points): 11 s (60 k-points) and 11 s (36 k-points) on 16 vCPUs (AMD EPYC).", "r²SCAN+SOC single point with band energies (7 atoms, 36 k-points, with a search for the band edges over many further k-points): 20 s on 16 vCPUs (AMD EPYC).", "HSE06+SOC single point with band energies (7 atoms, 36 k-points, bands at 3 k-points): 44 s on 16 vCPUs (AMD EPYC).", "r²SCAN single point, 2 runs (7 atoms): 8 s (60 k-points) and 14 s (200 k-points) on 4 vCPUs.", "r²SCAN single point with band energies, 2 runs (7 atoms, 60 k-points): 9 s (bands at 15 k-points) and 17 s (bands at 87 k-points) on 4 vCPUs (Intel Xeon).", "Together these used 26 vCPU-minutes."]}}